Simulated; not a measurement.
{"formula": "LaPtSi", "space_group": "P-6m2", "property": "Bader charges", "method": {"name": "r²SCAN, with Bader's analysis of the density", "program": "our DFT code", "known_error": "In our tests on over 100 crystals, our DFT code's and VASP's mean charges of an element differed by 0.01 e in the median, and by about 0.3 e at most, in perchlorates, where our DFT code's match a calculation with all the electrons."}, "notes": ["A Bader charge is not an oxidation state: in a salt it's usually smaller, and in an alloy it also counts how the atoms share the space.", "Our own script averages the atoms' charges, and gives any maximum of the density on a bond between two like atoms of a non-metal or metalloid to those atoms.", "Electrons between the atoms, as in an electride, count as an atom's unless the density has a maximum there.", "The values leave out spin–orbit coupling."], "caution": "The crystal's structure or ground state is in some doubt; see the notes after the results.", "structure": {"cell": {"a": 4.206, "c": 4.397}, "sites": [["La", "1a", 0, 0, 0], ["Pt", "1d", "1/3", "2/3", 0.5], ["Si", "1f", "2/3", "1/3", 0.5]], "relaxed_in": "r²SCAN", "starting_structure": "a calculated one from the Alexandria database"}, "values": {"mean_charges_e": {"La": 1.65, "Pt": -1.73, "Si": 0.08}, "mean_basin_volumes_Å3": {"La": 21.6, "Pt": 27.5, "Si": 18.3}}, "ground_state": {"method": "r²SCAN", "program": "our DFT code", "energy_above_hull_meV_per_atom": 33, "magnetic_order": "none"}, "notes_on_the_results": {"notes": ["The remaining notes are on the crystal's structure and ground state.", "The crystal lies 33 meV per atom above another structure of this formula, one from the Materials Project in space group I4_1md."]}, "run_times": {"this_property": ["Our DFT code, r²SCAN single point with Bader charges (3 atoms, 3,840 k-points): 25 s on 4 vCPUs (Intel Xeon)."]}}